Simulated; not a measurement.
{"formula": "YbPt(CO3)2", "space_group": "P-1", "property": "orbital make-up of the electronic states", "method": {"name": "r²SCAN, with Löwdin's projections of the states", "program": "our DFT code", "known_error": "In our tests on 61 crystals, our DFT code and VASP agreed within 0.05 eV on a centre and 1 point on a share nine times in ten, but another choice of orbitals often changes a share by 10 to 60% of itself, and typically moves a centre by 0.1 eV, or by 0.3 for an early metal's d and 0.7 for a metal's p."}, "notes": ["Our DFT code projects the states on free atoms' orbitals, made orthogonal by Löwdin's method, and our own script averages over energy, so counts and shares are approximate.", "A shell's centre is the mean energy of the middle 80% of its filled states, over all its element's atoms, and its marks are the means around their 10% and 90% points. Its count includes its share of the bonds, so a formally empty shell has one too.", "Energies are from the Fermi level, and states are counted down to −12 eV. A shell may have gaps between its marks, so its centre is a mean and needn't be a level. Weight in a distant band can pull a mark far out, and the centre too.", "Densities of states are of both spins, and are converged to about 5%, except beside narrow peaks and in dips. Those at the Fermi level are averaged over about 0.1 eV, so beside a steep edge they take in its tail.", "The rest of the states lies in shells that aren't named, such as most elements' outer s, or in no orbital, as between the atoms. Most metals' empty p shells aren't projected on, so their neighbours' counts and shares take in part of that weight.", "The d shell of Yb is wide enough to take in part of the neighbours' states, so its weight in the filled states and at the Fermi level can be too high.", "These states are calculated without spin–orbit coupling, which would split Pt 5d and Yb 4f.", "The remaining notes are on the crystal's structure and ground state.", "r²SCAN binds trivalent Yb too weakly, by about 0.6 eV for each Yb atom beyond its usual error, and divalent YbCl₂ by 0.4, in our tests against measurement.", "r²SCAN can give a metal moments that are too large, or that the real one lacks, and can choose the wrong order."], "caution": "Some of these results are doubtful; see the notes after them.", "values": {"filled_shells": {"Yb 5d": {"electrons_per_atom": 0.8, "centre_eV": -7.33, "lower_mark_eV": -10.6, "upper_mark_eV": -3.9}, "Yb 4f": {"electrons_per_atom": 13.7, "centre_eV": -0.6, "lower_mark_eV": -1.0, "upper_mark_eV": -0.3}, "Pt 5d": {"electrons_per_atom": 8.4, "centre_eV": -3.31, "lower_mark_eV": -7.2, "upper_mark_eV": -2.4}, "C 2p": {"electrons_per_atom": 1.4, "centre_eV": -9.92, "lower_mark_eV": -10.8, "upper_mark_eV": -7.3}, "O 2p": {"electrons_per_atom": 4.4, "centre_eV": -6.95, "lower_mark_eV": -10.5, "upper_mark_eV": -4.3}}, "states_at_the_fermi_level_per_eV_per_atom": 0.48, "mean_states_per_eV_per_atom_in_ranges_from_the_fermi_level": {"−1.5 to 0 eV": 0.93, "−0.3 to 0 eV": 0.35, "0 to 0.3 eV": 0.31, "0 to 1.5 eV": 0.14}, "shares_at_the_fermi_level_percent": {"Yb 4f": 69, "Pt 5d": 16, "O 2p": 9, "C 2p": 3, "Yb 5d": 1, "the rest": 3}, "states_at_the_fermi_level_per_eV_per_atom_of_its_element": {"Yb 5d": 0.028, "Yb 4f": 3.31, "Pt 5d": 0.78, "C 2p": 0.069, "O 2p": 0.068}}, "structure": {"cell": {"a": 4.143, "b": 4.915, "c": 6.553, "alpha": 96.81, "beta": 95.55, "gamma": 109.02}, "sites": [["Yb", "1a", 0, 0, 0], ["Pt", "1g", 0, 0.5, 0.5], ["C", "2i", 0.5047, 0.3695, 0.7771], ["O", "2i", 0.183, 0.2768, 0.6988], ["O", "2i", 0.2779, 0.3975, 0.2723], ["O", "2i", 0.4082, 0.7663, 0.0867]], "relaxed_in": "r²SCAN", "starting_structure": "a calculated one from the Alexandria database"}, "ground_state": {"method": "r²SCAN", "program": "our DFT code", "energy_above_hull_meV_per_atom": 137, "magnetic_order": "ferrimagnetic", "kind_of_order_is_decided_in_this_method": false}, "notes_on_the_results": {"notes": ["What a shell has below the lowest energy that is counted, as in the 2s bands of N, O and F, is left out, so its count can be short. That limit may run through a band here, so the marks and centres of C 2p and O 2p may depend on it.", "Within 1.5 eV of the Fermi level the density of states, per eV and atom and averaged over about 0.1 eV, is highest (2.67) at −0.65 eV. It stays above half of that from −0.78 to −0.33 eV. Unaveraged, it is under 0.002, as in a gap or a very light band, from about +0.79 to +1.69 eV.", "The remaining notes are on the crystal's structure and ground state.", "The magnetic order is undecided, since the lowest states are too close to rank with confidence.", "r²SCAN puts ytterbium's filled 4f states too high, which often closes a gap, and then makes its magnetic order unreliable. In that functional the crystal's electrons nearly fill whole bands, so the real one may well be a semiconductor.", "Spin–orbit coupling takes the ground state's density of states at the Fermi level from 0.48 to 0.69 per eV per atom. So large a change may come from a sharp peak, and is then unreliable.", "Its moment on Yb probably comes from its 4f states lying too high, since divalent Yb has none."]}, "run_times": {"this_property": ["Our DFT code, r²SCAN single point with density of states (10 atoms, 432 k-points, 2,380-point k-mesh for the density of states, spin-polarised): 4.5 min on 16 vCPUs (Intel Xeon)."]}}